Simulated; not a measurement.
{"formula": "CrSi4O10", "space_group": "P-1", "property": "orbital make-up of the electronic states", "method": {"name": "r²SCAN+U (U = 1 eV on Cr), with Löwdin's projections of the states", "program": "our DFT code", "known_error": "In our tests on eleven compounds of Cr to Ni, VASP's U, which acts on other orbitals than our DFT code's, gave the d states 1 to 9 points more of the valence edge, in one made the lowest empty state another band's, and moved the d states' centre up by up to 0.4 eV and the anion's p down by up to 0.6 in the five where those were compared, while another choice of orbitals often changes a share by 10 to 60% of itself."}, "notes": ["Our DFT code projects the states on free atoms' orbitals, made orthogonal by Löwdin's method, and our own script averages over energy, so counts and shares are approximate.", "A shell's centre is the mean energy of the middle 80% of its filled states, over all its element's atoms, and its marks are the means around their 10% and 90% points. Its count includes its share of the bonds, so a formally empty shell has one too.", "What a shell has below the lowest energy that is counted, as in the 2s bands of N, O and F, is left out, so its count can be short.", "Energies are from the valence-band top, and states are counted down to −12 eV. A shell may have gaps between its marks, so its centre is a mean and needn't be a level. Weight in a distant band can pull a mark far out, and the centre too.", "The U lowers the filled states of the shell that it acts on and raises the empty ones, so these figures depend on its size.", "The shares of the highest filled and the lowest empty state are means over any states that are degenerate with them. Those within 0.3 eV can differ, since a flatter band nearby can outweigh that state.", "The rest of the states lies in shells that aren't named, such as most elements' outer s, or in no orbital, as between the atoms. Most metals' empty p shells aren't projected on, so their neighbours' counts and shares take in part of that weight.", "The remaining notes are on the crystal's structure and ground state.", "In our tests on oxides, the gap in r²SCAN with a U missed measured ones by 0.5 eV on average, and was about as often too wide as too narrow.", "r²SCAN+U can choose the wrong magnetic order, or give one to a crystal that really has none."], "caution": "The crystal's structure or ground state is in some doubt; see the notes after the results.", "structure": {"cell": {"a": 7.128, "b": 8.086, "c": 9.506, "alpha": 109, "beta": 102.49, "gamma": 108.19}, "sites": [["Cr", "2i", 0.2195, 0.1769, 0.0865], ["Si", "2i", 0.0985, 0.8992, 0.2626], ["Si", "2i", 0.2709, 0.6012, 0.2513], ["Si", "2i", 0.3318, 0.1193, 0.7721], ["Si", "2i", 0.4737, 0.7993, 0.611], ["O", "2i", 0.1039, 0.1103, 0.6862], ["O", "2i", 0.0684, 0.9657, 0.1141], ["O", "2i", 0.1059, 0.6919, 0.2055], ["O", "2i", 0.1519, 0.3742, 0.1316], ["O", "2i", 0.3456, 0.9206, 0.6803], ["O", "2i", 0.3235, 0.6351, 0.4352], ["O", "2i", 0.3189, 0.0551, 0.4036], ["O", "2i", 0.3591, 0.1516, 0.9559], ["O", "2i", 0.5157, 0.3003, 0.7782], ["O", "2i", 0.5549, 0.7129, 0.7291]], "relaxed_in": "r²SCAN+U (U = 1 eV on Cr)", "starting_structure": "a calculated one from the Materials Project"}, "values": {"filled_shells": {"Cr 3d": {"electrons_per_atom": 3.9, "centre_eV": -3.39, "lower_mark_eV": -6.1, "upper_mark_eV": -0.2}, "Si 3p": {"electrons_per_atom": 0.9, "centre_eV": -5.52, "lower_mark_eV": -7.7, "upper_mark_eV": -2.8}, "O 2p": {"electrons_per_atom": 5.1, "centre_eV": -3.73, "lower_mark_eV": -7.3, "upper_mark_eV": -1.5}}, "shares_within_0.3_eV_of_the_valence_band_top_percent": {"O 2p": 52, "Cr 3d": 42, "Si 3p": 2, "the rest": 4}, "shares_within_0.3_eV_of_the_conduction_band_bottom_percent": {"Cr 3d": 60, "O 2p": 30, "Si 3p": 2, "the rest": 8}, "shares_of_the_highest_filled_state_percent": {"O 2p": 54, "Cr 3d": 40, "Si 3p": 2, "the rest": 4}, "shares_of_the_lowest_empty_state_percent": {"Cr 3d": 61, "O 2p": 29, "Si 3p": 2, "the rest": 8}, "other_spins_edge_below_the_valence_band_top_eV": 1.0, "other_spins_edge_above_the_conduction_band_bottom_eV": 1.18, "top_and_bottom_have_opposite_spins": false}, "ground_state": {"method": "r²SCAN+U", "program": "our DFT code", "energy_above_hull_meV_per_atom": 95, "magnetic_order": "ferromagnetic", "kind_of_order_is_decided_in_this_method": false}, "notes_on_the_results": {"notes": ["The remaining notes are on the crystal's structure and ground state.", "The crystal's relaxation moved far from the starting structure.", "The magnetic order is undecided, since the lowest states are too close to rank with confidence.", "The electrons with a U may settle in several states, and this is the lowest that a search found in this cell."]}, "run_times": {"this_property": ["Our DFT code, r²SCAN+U single point with density of states (30 atoms, 48 k-points, 504-point k-mesh for the density of states, spin-polarised): 5.6 min on 16 vCPUs (Intel Xeon)."]}}